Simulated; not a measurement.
{"material": "amorphous SiO₂/largely crystalline HfO₂ with an oxide layer of 50% Nb and 50% Sc", "family": "dipole layers between amorphous silica and largely crystalline hafnia", "design": {"dopant": "Sc", "codopant": "Nb", "share": 50}, "added_cations_1e14_per_cm2": {"Nb": 3.63, "Sc": 3.63}, "method": "Learned potentials made this structure. NEP89 quenched the two films, and PET-MAD relaxed them, and then, with every mass set to 25 u, melted the middle of the stack at 5000 K, held it at 3200 K for 4.5 ps, cooled it to 1400 K in 9 ps and then to 100 K, and relaxed it. r²SCAN at 500 eV (PAW, Γ point, dipole correction) then relaxed it for up to 12 steps, towards 0.12 eV/Å. Atoms tagged 0 stayed where the potentials put them, and those tagged 2 moved as one body. The undoped stacks' and crystalline oxides' values were calculated beforehand in the DFT code, with the same PAW files. A threshold shift is the vacuum step of a blank, which is the same stack with a layer of HfO₂, less this stack's.", "check_against_measurements": "This method missed its check: for six elements, differences between mean shifts were 0.32 V off, where 0.25 was allowed and predicting no change gives 0.44. That supports a large change's direction, and not its size. The other quantities are unchecked. No measured shift was compared for Nb. Measured with Sc alone, in other stacks: −0.05 V for a whole film of its oxide, with fixed charge taken out (Adachi et al., ECS Transactions 11(4), 157, 2007).", "limits": "There is no silicon channel, gate metal or fixed charge, and the layer was put at the interface by hand. The potentials have no explicit long-range electrostatics. PET-MAD's energies favour large dipoles more than r²SCAN's do, so it probably exaggerates differences between layers. The slab's free faces can set its gap. The melt's height is fixed by an assumed volume for each oxide, which the added thickness mostly repeats.", "note": "This is one small glass. Its step scatters from glass to glass by 0.6 to 1.2 V, depending on the layer, so only the mean of many is a prediction. A state's shares are as the DFT code divides it among the atoms, and another division would give other shares.", "zero_of_the_shifts": "The blank only adds HfO₂ to HfO₂, which should shift nothing, yet its vacuum step lies 0.26 ± 0.05 V from that of the stack with no layer, for an unknown cause. So the zero of these shifts is unsure by about that much, and those from the blank were mostly more negative than the measured ones. This layer's mean shift is negative from the blank and positive from the stack with no layer, so the calculation doesn't show which way it moves a threshold.", "threshold_shift_of_all_cells_V": {"mean": -0.1, "standard_error": 0.065, "cells": 128, "mean_from_the_stack_with_no_layer": 0.164}, "r2SCAN": {"vacuum_step_hafnia_less_silica_eV": -0.24, "slab_gap_eV": 2.902, "highest_filled_state_shares": {"O": 0.96, "Si": 0.0, "Hf": 0.04, "Sc": 0.0, "Nb": 0.0}, "lowest_empty_state_shares": {"O": 0.33, "Si": 0.02, "Hf": 0.0, "Sc": 0.06, "Nb": 0.6}, "threshold_shift_V": -1.284, "largest_force_left_eV_per_angstrom": 0.109, "dopants": {"Nb": {"effective_coordination_number": 4.22, "oxygen_bond_angstrom": 1.906, "share_of_its_oxygens_on_Si": 0.16, "share_of_its_oxygens_on_Hf": 0.74}, "Sc": {"effective_coordination_number": 4.02, "oxygen_bond_angstrom": 2.004, "share_of_its_oxygens_on_Si": 0.6, "share_of_its_oxygens_on_Hf": 0.27}}, "Si_O_Si_bridges": 40, "oxygens_on_one_Si": 17, "O_O_bonds": 0}, "structure_from_the_learned_potentials": {"cell_angstrom": [10.5, 10.5, 29.0], "elements": "O Si Si O O O Si O O O O Si O Si Si O Si Si O O O Si Si O O O O O O O O O Si O O O Si Si O O O Si O O O O Si O Si O Si O O O O Si O O Si Si O O Si Si O O Si O Si O O O Hf O O Hf O O Hf O O O Hf Hf Hf O O Hf O O Hf O O Hf O O O Hf O O O O O O Hf Hf O O O O O O O O O O O Hf Hf O O O O O O Hf Hf O O Hf O O Hf Hf Hf O O O O Hf O Hf Hf Hf Sc O O O O O O O O Nb Nb Sc Sc Nb O O O Nb Sc O O O O O", "tags": "110111100111101011111011101101111001010000000011000001100111110010010000122122112221122122111222111111122111211212221221112122122211222221111221111111111111111111111111", "positions_angstrom": [[1.347, 2.59, 9.786], [1.652, 8.047, 9.316], [0.545, 3.571, 8.742], [9.022, 0.326, 12.827], [10.449, 4.643, 9.756], [4.452, 0.541, 15.278], [1.3, 2.49, 14.378], [4.433, 6.752, 5.156], [5.133, 9.379, 5.652], [7.79, 9.113, 9.942], [4.787, 5.383, 9.402], [10.133, 6.009, 10.533], [1.012, 2.678, 12.692], [8.955, 9.348, 6.792], [7.421, 5.467, 11.343], [5.259, 4.156, 5.212], [2.645, 8.293, 13.394], [7.493, 8.423, 11.391], [3.645, 9.354, 12.493], [4.955, 2.241, 9.634], [4.279, 9.262, 17.226], [8.358, 6.497, 8.046], [3.398, 10.145, 11.015], [8.056, 2.632, 13.645], [2.475, 3.672, 14.567], [4.256, 7.725, 7.593], [8.76, 6.423, 9.59], [0.88, 5.768, 11.781], [6.817, 6.023, 7.969], [2.999, 3.758, 11.6], [1.096, 8.502, 13.03], [6.775, 6.942, 11.246], [5.674, 0.836, 9.302], [9.848, 2.943, 7.768], [9.446, 10.3, 8.006], [5.693, 2.306, 12.361], [4.066, 5.213, 5.59], [1.954, 2.514, 11.318], [5.896, 3.523, 7.622], [5.955, 1.586, 5.696], [10.474, 4.151, 5.479], [6.244, 3.152, 6.076], [1.408, 8.662, 7.829], [2.59, 8.597, 5.588], [10.284, 9.016, 5.867], [8.441, 7.936, 7.366], [6.559, 3.224, 13.375], [9.863, 0.304, 10.366], [6.064, 0.06, 6.31], [7.864, 3.404, 5.889], [1.165, 8.214, 6.296], [2.559, 4.74, 5.142], [1.379, 4.453, 7.645], [7.309, 0.992, 9.428], [2.648, 1.033, 11.401], [1.242, 4.994, 6.094], [0.971, 6.608, 6.125], [2.61, 6.73, 9.275], [8.309, 1.05, 14.017], [8.612, 10.468, 9.439], [4.812, 10.289, 10.281], [6.932, 4.405, 10.1], [9.262, 3.897, 6.554], [3.867, 6.323, 8.382], [2.309, 9.219, 10.245], [5.434, 0.229, 7.81], [4.122, 8.143, 5.995], [0.354, 7.489, 10.085], [6.134, 4.733, 8.683], [9.126, 5.378, 7.196], [7.634, 10.082, 6.153], [3.843, 5.244, 7.189], [2.711, 0.183, 16.354], [5.595, 7.747, 22.041], [5.594, 10.47, 21.848], [9.502, 2.079, 16.802], [9.095, 7.747, 22.04], [7.347, 5.261, 23.803], [9.052, 7.365, 19.448], [5.978, 0.65, 17.99], [9.097, 10.47, 21.848], [0.344, 2.82, 23.853], [9.095, 3.968, 23.43], [9.65, 4.217, 19.882], [5.397, 9.668, 13.928], [3.844, 5.261, 23.803], [9.093, 2.496, 22.04], [4.41, 7.501, 16.231], [3.844, 8.069, 23.855], [7.344, 2.819, 23.858], [9.091, 0.4, 19.673], [0.26, 6.336, 20.21], [6.377, 4.001, 19.386], [9.096, 9.217, 23.431], [0.345, 8.069, 23.854], [0.346, 0.012, 23.805], [3.84, 6.515, 20.275], [2.152, 5.648, 19.481], [9.305, 2.588, 18.798], [8.995, 5.567, 11.804], [2.113, 7.427, 18.406], [2.21, 2.14, 17.28], [8.972, 5.476, 18.66], [0.344, 5.262, 23.803], [2.095, 3.967, 23.429], [5.859, 1.88, 16.034], [10.354, 9.072, 19.837], [9.001, 8.223, 12.008], [7.345, 0.01, 23.805], [9.71, 0.248, 17.77], [6.608, 4.67, 12.541], [9.096, 5.221, 21.845], [9.166, 7.888, 14.77], [2.096, 10.47, 21.848], [5.595, 5.221, 21.847], [5.595, 2.496, 22.042], [7.345, 1.359, 20.206], [5.595, 3.968, 23.43], [7.344, 6.632, 22.329], [3.853, 1.824, 20.09], [0.841, 5.76, 14.356], [7.271, 6.685, 20.23], [2.095, 2.496, 22.04], [6.516, 9.265, 12.352], [3.845, 2.82, 23.856], [3.844, 1.381, 22.331], [5.585, 5.788, 19.556], [7.345, 8.069, 23.857], [2.094, 5.221, 21.846], [2.095, 9.217, 23.43], [0.07, 2.933, 15.312], [5.689, 8.001, 14.866], [0.344, 6.631, 22.328], [5.596, 9.218, 23.431], [0.343, 1.381, 22.33], [2.094, 7.748, 22.038], [3.845, 0.011, 23.806], [3.166, 8.676, 14.877], [9.829, 7.928, 17.67], [2.003, 1.866, 19.33], [7.314, 9.218, 16.61], [7.344, 1.382, 22.331], [3.844, 6.632, 22.329], [5.694, 2.196, 19.338], [10.292, 9.787, 11.93], [3.85, 5.606, 15.918], [3.124, 6.736, 13.093], [1.153, 3.778, 19.695], [2.159, 10.443, 18.507], [4.709, 2.803, 17.359], [7.644, 2.437, 16.615], [9.204, 0.651, 15.316], [1.096, 9.396, 16.417], [6.264, 9.247, 18.008], [1.009, 8.887, 18.306], [9.407, 9.207, 16.115], [9.979, 7.001, 13.401], [2.016, 5.176, 13.16], [5.663, 7.222, 17.946], [6.803, 0.549, 14.458], [7.707, 9.168, 19.285], [3.141, 4.129, 16.846], [4.97, 3.5, 11.056], [1.647, 4.896, 17.468], [1.821, 1.014, 14.719], [0.363, 1.219, 20.263], [5.749, 3.391, 14.746], [3.847, 4.785, 18.566]]}, "structure_after_r2SCAN": {"cell_angstrom": [10.5, 10.5, 29.0], "elements": "O Si Si O O O Si O O O O Si O Si Si O Si Si O O O Si Si O O O O O O O O O Si O O O Si Si O O O Si O O O O Si O Si O Si O O O O Si O O Si Si O O Si Si O O Si O Si O O O Hf O O Hf O O Hf O O O Hf Hf Hf O O Hf O O Hf O O Hf O O O Hf O O O O O O Hf Hf O O O O O O O O O O O Hf Hf O O O O O O Hf Hf O O Hf O O Hf Hf Hf O O O O Hf O Hf Hf Hf Sc O O O O O O O O Nb Nb Sc Sc Nb O O O Nb Sc O O O O O", "tags": "110111100111101011111011101101111001010000000011000001100111110010010000122122112221122122111222111111122111211212221221112122122211222221111221111111111111111111111111", "positions_angstrom": [[1.349, 2.577, 9.754], [1.655, 8.055, 9.319], [0.545, 3.571, 8.742], [8.943, 0.319, 12.746], [10.473, 4.654, 9.76], [4.476, 0.631, 15.231], [1.322, 2.574, 14.295], [4.433, 6.752, 5.156], [5.133, 9.379, 5.652], [7.8, 9.137, 9.93], [4.79, 5.391, 9.401], [10.139, 6.019, 10.545], [0.97, 2.631, 12.627], [8.955, 9.348, 6.792], [7.415, 5.483, 11.306], [5.259, 4.156, 5.212], [2.648, 8.378, 13.387], [7.498, 8.439, 11.375], [3.65, 9.428, 12.489], [4.962, 2.263, 9.613], [4.292, 9.414, 17.196], [8.358, 6.497, 8.046], [3.406, 10.172, 10.998], [8.07, 2.692, 13.539], [2.497, 3.762, 14.414], [4.256, 7.725, 7.593], [8.769, 6.419, 9.586], [0.861, 5.816, 11.79], [6.817, 6.023, 7.969], [2.965, 3.786, 11.557], [1.1, 8.571, 13.02], [6.778, 6.962, 11.198], [5.679, 0.855, 9.296], [9.848, 2.943, 7.768], [9.446, 10.3, 8.006], [5.683, 2.323, 12.331], [4.066, 5.213, 5.59], [1.939, 2.529, 11.29], [5.896, 3.523, 7.622], [5.955, 1.586, 5.696], [10.474, 4.151, 5.479], [6.244, 3.152, 6.076], [1.408, 8.662, 7.829], [2.59, 8.597, 5.588], [10.284, 9.016, 5.867], [8.441, 7.936, 7.366], [6.559, 3.26, 13.323], [9.881, 0.33, 10.342], [6.064, 0.06, 6.31], [7.864, 3.404, 5.889], [1.165, 8.214, 6.296], [2.559, 4.74, 5.142], [1.379, 4.453, 7.645], [7.314, 1.014, 9.414], [2.672, 1.067, 11.36], [1.242, 4.994, 6.094], [0.971, 6.608, 6.125], [2.611, 6.734, 9.27], [8.332, 1.119, 13.944], [8.618, 10.491, 9.434], [4.827, 10.309, 10.273], [6.95, 4.403, 10.074], [9.262, 3.897, 6.554], [3.867, 6.323, 8.382], [2.329, 9.23, 10.233], [5.434, 0.229, 7.81], [4.122, 8.143, 5.995], [0.351, 7.505, 10.075], [6.134, 4.733, 8.683], [9.126, 5.378, 7.196], [7.634, 10.082, 6.153], [3.843, 5.244, 7.189], [2.74, 0.314, 16.335], [5.606, 7.984, 21.959], [5.605, 10.707, 21.766], [9.552, 2.208, 16.715], [9.106, 7.984, 21.958], [7.358, 5.498, 23.72], [9.068, 7.542, 19.392], [6.004, 0.796, 17.958], [9.108, 10.707, 21.766], [0.355, 3.057, 23.77], [9.106, 4.205, 23.347], [9.639, 4.375, 19.809], [5.429, 9.751, 13.914], [3.855, 5.498, 23.721], [9.104, 2.733, 21.958], [4.381, 7.612, 16.243], [3.855, 8.306, 23.772], [7.356, 3.056, 23.776], [9.093, 0.574, 19.602], [0.288, 6.554, 20.131], [6.433, 4.174, 19.352], [9.107, 9.454, 23.349], [0.356, 8.306, 23.772], [0.357, 0.249, 23.723], [3.858, 6.722, 20.189], [2.161, 5.84, 19.452], [9.336, 2.781, 18.675], [8.979, 5.563, 11.792], [2.177, 7.607, 18.322], [2.252, 2.329, 17.239], [8.98, 5.661, 18.609], [0.355, 5.499, 23.721], [2.107, 4.204, 23.347], [5.895, 1.952, 16.001], [10.378, 9.256, 19.782], [9.008, 8.221, 11.978], [7.356, 0.247, 23.723], [9.719, 0.397, 17.696], [6.564, 4.702, 12.485], [9.108, 5.458, 21.763], [9.185, 8.0, 14.751], [2.107, 10.707, 21.766], [5.607, 5.458, 21.764], [5.607, 2.733, 21.96], [7.375, 1.571, 20.128], [5.607, 4.205, 23.347], [7.356, 6.869, 22.247], [3.865, 2.005, 20.032], [0.92, 5.908, 14.36], [7.271, 6.888, 20.159], [2.107, 2.732, 21.958], [6.517, 9.271, 12.336], [3.856, 3.057, 23.773], [3.856, 1.618, 22.249], [5.612, 5.948, 19.532], [7.357, 8.306, 23.774], [2.105, 5.458, 21.764], [2.106, 9.454, 23.348], [0.116, 3.079, 15.227], [5.677, 8.113, 14.897], [0.355, 6.868, 22.246], [5.607, 9.454, 23.349], [0.355, 1.618, 22.248], [2.106, 7.984, 21.956], [3.856, 0.248, 23.724], [3.135, 8.744, 14.88], [9.861, 8.096, 17.627], [2.009, 2.052, 19.298], [7.336, 9.373, 16.566], [7.355, 1.618, 22.249], [3.856, 6.869, 22.246], [5.703, 2.382, 19.281], [10.284, 9.808, 11.912], [3.92, 5.686, 15.895], [3.163, 6.844, 13.047], [1.144, 3.967, 19.639], [2.164, 10.627, 18.456], [4.795, 2.949, 17.325], [7.699, 2.517, 16.488], [9.296, 0.768, 15.202], [1.12, 9.551, 16.384], [6.284, 9.391, 17.965], [1.035, 9.047, 18.269], [9.437, 9.353, 16.069], [9.953, 7.032, 13.42], [2.059, 5.29, 13.149], [5.665, 7.371, 17.907], [6.841, 0.621, 14.434], [7.728, 9.35, 19.242], [3.189, 4.259, 16.878], [4.939, 3.525, 11.043], [1.703, 5.099, 17.428], [1.867, 1.126, 14.694], [0.353, 1.423, 20.184], [5.764, 3.436, 14.695], [3.838, 4.825, 18.635]]}, "run_times": ["melt and quench of 2 cells with the learned potential PET-MAD, 64 runs (168 atoms): 2,104 to 5,550 s each on 4 vCPUs (AMD EPYC, Intel Xeon).", "r²SCAN relaxation, 128 runs (168 atoms): 101 to 1,248 s each on 16 vCPUs (AMD EPYC, Intel Xeon).", "HSE06 single point, 4 runs (168 atoms): 422 to 907 s each on 16 vCPUs (AMD EPYC, Intel Xeon)."]}